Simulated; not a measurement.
{"formula": "CuPtTaO6", "space_group": "P4_2nm", "property": "relaxed structure and formation energy", "method": {"name": "r²SCAN+U (U = 3 eV on Cu)", "program": "our DFT code", "known_error": "On oxides, oxysalts and halides of mono- and divalent Cu in our tests, each left out of the fit of its elements' energies, it missed measured formation enthalpies by 0.02 eV per atom on average. Its competing phases and elements may have used any of our builds. Put on one zero, their energies agreed within 0.13 meV per atom in nine of ten, but about one magnetic run in fifty ended in another state."}, "notes": ["A learned potential took the relaxation's first steps, and DFT finished it. No distortion of lower symmetry was looked for, except any that an order of spins or orbitals brings, so the crystal may be unstable against one.", "The values with spin–orbit coupling rest on a further run, with no atom moved and the spins started along c. All the others leave it out. In our tests on six compounds, our DFT code and VASP differed by 0.01 eV per atom on average in the coupling's effect on the formation energy.", "The hull is built from a list of measured and predicted phases of these elements, in the same method. Most of those were relaxed by a learned potential and then loosely by DFT, which in a few left the potential's cell as it was.", "The energies of the metals with a U, and of O₂, F₂ and Cl₂, each have a shift that is fitted to measured formation enthalpies.", "The states at the Fermi level are averaged over about 0.1 eV.", "A label such as O1 counts that element's sites, in the structure's order.", "Our list of phases has no other structure of this formula, so none was compared.", "r²SCAN+U can choose the wrong magnetic order, or give one to a crystal that really has none."], "caution": "Some of these results are doubtful; see the notes after them.", "structure": {"cell": {"a": 4.609, "c": 9.248}, "sites": [["Cu", "2a", 0, 0, 0], ["Pt", "2a", 0, 0, 0.3352], ["Ta", "2a", 0, 0, 0.6684], ["O", "4c", 0.1966, 0.1966, 0.5039], ["O", "4c", 0.1955, 0.1955, 0.172], ["O", "4c", 0.2009, 0.2009, 0.8273]], "relaxed_in": "r²SCAN+U (U = 3 eV on Cu)", "before_relaxation": {"source": "a calculated one from the Alexandria database", "space_group": "P4_2nm", "cell": {"a": 4.68, "c": 9.306}, "sites": [["Cu", "2a", 0, 0, 0], ["Pt", "2a", 0, 0, 0.3348], ["Ta", "2a", 0, 0, 0.6697], ["O", "4c", 0.194, 0.194, 0.5042], ["O", "4c", 0.1957, 0.1957, 0.1701], ["O", "4c", 0.2008, 0.2008, 0.8271]]}}, "values": {"formation_energy_eV_per_atom": -1.587, "energy_above_hull_meV_per_atom": 81, "band_gap_eV": 0.0, "states_at_fermi_level_per_eV_per_atom": 0.27, "unenhanced_sommerfeld_coefficient_mJ_per_K2_per_mol_of_atoms": 0.63, "density_g_per_cm3": 9.05, "volume_Å3_per_atom": 10.91, "magnetic_order": "ferromagnetic", "kind_of_order_is_decided_in_this_method": false, "net_moment_μB_per_formula_unit": 2.0, "formation_energy_with_spin_orbit_eV_per_atom": -1.6, "band_gap_with_spin_orbit_eV": 0.0, "states_at_fermi_level_with_spin_orbit_per_eV_per_atom": 0.33, "dimensions_of_bonding": 3, "is_polar": true, "nearest_neighbours_Å": {"Pt–O": 1.95, "Ta–O": 1.97, "Cu–O": 1.98}, "neighbours": {"Cu": "6 O (2 at 1.98, 2 at 2.04 and 2 at 2.07 Å) [CuO₆ octahedron, angles 77 to 102°]", "Pt": "6 O (2 at 1.95, 2 at 1.98 and 2 at 2.02 Å) [PtO₆ octahedron, angles 79 to 100°]", "Ta": "6 O (2 at 1.97, 2 at 1.98 and 2 at 1.99 Å) [TaO₆ octahedron, angles 80 to 98°]", "O1": "1 Cu at 1.98 Å, 1 Ta at 1.99 Å and 1 Pt at 2.02 Å", "O2": "1 Pt at 1.98 Å, 1 Ta at 1.98 Å and 1 Cu at 2.04 Å", "O3": "1 Pt at 1.95 Å, 1 Ta at 1.97 Å and 1 Cu at 2.07 Å"}, "shortest_distances_of_other_pairs_Å": {"Cu–Ta": 3.07, "Pt–Ta": 3.08, "Cu–Pt": 3.1}, "lowest_mixture_of_other_formulas": [{"formula": "CuTa2O6", "space_group": "Pmmm", "share_of_atoms": 0.5, "formation_energy_eV_per_atom": -2.673, "structure_is_from": "OQMD"}, {"formula": "PtO2", "space_group": "Pnnm", "share_of_atoms": 0.333, "formation_energy_eV_per_atom": -0.724, "structure_is_from": "the Materials Project"}, {"formula": "CuO", "space_group": "C2/c", "share_of_atoms": 0.111, "formation_energy_eV_per_atom": -0.813, "structure_is_from": "the Materials Project"}, {"formula": "O2", "share_of_atoms": 0.056}], "energy_above_that_mixture_meV_per_atom": 81}, "notes_on_the_results": {"notes": ["Through its 6 O, Cu shares edges with 1 Pt and 1 Ta, and corners with 4 Pt and 4 Ta. Through its 6 O, Pt shares edges with 1 Cu and 1 Ta, and corners with 4 Cu and 4 Ta. Through its 6 O, Ta shares edges with 1 Cu and 1 Pt, and corners with 4 Cu and 4 Pt.", "The formation energy is relative to Cu's fitted energy, fcc Pt, bcc Ta and O₂'s fitted energy.", "The magnetic order is undecided, since the lowest states are too close to rank with confidence.", "Occupations of the d shells' natural orbitals, out of 1 for each spin, with U = 3 eV on Cu: Cu, majority 0.99 × 5 and minority 0.99 × 3, 0.77, 0.41.", "The electrons with a U may settle in several states, and this is the lowest that a search found in this cell.", "It has no gap, as the valence and conduction bands overlap, by at least 0.45 eV.", "With spin–orbit coupling it has no gap, as the valence and conduction bands, of both spins together, overlap by at least 0.42 eV. Without it there is none, as they overlap by at least 0.45 eV. The two overlaps come from different k-points, so a change in them needn't all be the coupling's.", "The crystal comes out as a metal with its U, which suits insulators: a U favours moments, and an order of charges or orbitals that would open a gap can be missed."]}, "run_times": {"relaxation_and_ground_state": ["The learned potential PET-MAD, first guess at the structure, which DFT may not use (18 atoms): 18 s on 4 vCPUs (AMD EPYC).", "Our DFT code, r²SCAN+U single point, 13 runs (18 atoms): from 12 s (100 k-points, light settings) to 84 s (100 k-points, spin-polarised, light settings) on 4 vCPUs, summing to 10 min.", "Our DFT code, r²SCAN+U single point, 7 runs (spin-polarised): from 12 s to 64 s (both of those: 36 atoms, 75 k-points, light settings) on 16 vCPUs, summing to 4.0 min.", "Our DFT code, r²SCAN+U search for the lowest filling of the orbitals, 2 runs (18 atoms, 16 k-points, spin-polarised, light settings): 18 s to 2.2 min each on 4 vCPUs.", "Our DFT code, r²SCAN+U relaxation, 3 runs (spin-polarised): from 47 s (18 atoms, 192 k-points, 7 steps) to 4.0 min (18 atoms, 486 k-points, 12 steps) on 16 vCPUs, summing to 6.1 min.", "Our DFT code, r²SCAN+U single point with band energies, 5 runs (18 atoms, 486 k-points, spin-polarised): from 14 s (bands at 3 k-points) to 71 s (bands at 366 k-points) on 16 vCPUs (AMD EPYC), summing to 2.6 min.", "Our DFT code, r²SCAN+U single point with density of states (18 atoms, 128 k-points, 1,024-point k-mesh for the density of states, spin-polarised): 78 s on 16 vCPUs (Intel Xeon).", "Our DFT code, r²SCAN+U+SOC single point with density of states (18 atoms, 128 k-points, 1,024-point k-mesh for the density of states): 39 s on 16 vCPUs (AMD EPYC).", "Our DFT code, r²SCAN+U+SOC single point with band energies (18 atoms, 128 k-points, bands at 15 k-points): 32 s on 16 vCPUs (Intel Xeon).", "Together these used 4.9 vCPU-hours."]}}